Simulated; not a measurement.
{"formula": "DyCr4Al8", "space_group": "I4/mmm", "property": "Bader charges", "method": {"name": "r²SCAN, with Bader's analysis of the density", "program": "our DFT code", "known_error": "In our tests on ten compounds of lanthanides with 4f in the core, our DFT code's charge on the lanthanide was 0.03 to 0.08 e higher than VASP's, and no other element's differed by more."}, "notes": ["Sites are numbered by element in the order of the structure's list, and are given only where an element's atoms differ by 0.05 e or more.", "A Bader charge is not an oxidation state: in a salt it's usually smaller, and in an alloy it also counts how the atoms share the space.", "Our own script averages the atoms' charges, and gives any maximum of the density on a bond between two like atoms of a non-metal or metalloid to those atoms.", "Electrons between the atoms, as in an electride, count as an atom's unless the density has a maximum there.", "The remaining notes are on the crystal's structure and ground state.", "Dy is calculated as trivalent, with its 4f electrons held in the core, so their moment and levels are left out. Its PAW file is pslibrary's, regenerated with an added f projector that was set by agreement with VASP.", "r²SCAN can give a metal moments that are too large, or that the real one lacks, and can choose the wrong order."], "structure": {"cell": {"a": 9.006, "c": 5.187}, "sites": [["Dy", "2a", 0, 0, 0], ["Cr", "8f", 0.25, 0.25, 0.25], ["Al", "8i", 0.3485, 0, 0], ["Al", "8j", 0.2747, 0.5, 0]], "relaxed_in": "r²SCAN", "starting_structure": "a calculated one from the Materials Project"}, "values": {"mean_charges_e": {"Dy": 1.48, "Cr": -0.52, "Al": 0.08}, "charges_of_unlike_sites_e": {"Al1": 0.15, "Al2": 0.01}, "mean_basin_volumes_Å3": {"Dy": 17.4, "Cr": 16.7, "Al": 15.8}}, "ground_state": {"method": "r²SCAN", "program": "our DFT code", "energy_above_hull_meV_per_atom": 0, "magnetic_order_without_4f_moments": "antiferromagnetic"}, "run_times": {"this_property": ["Our DFT code, r²SCAN single point with Bader charges (26 atoms, 250 k-points, spin-polarised): 55 s on 16 vCPUs (AMD EPYC)."]}}